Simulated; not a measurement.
{"material": "amorphous Ta₀.₆Sc₀.₄O₂.₁ on GaN", "family": "amorphous insulators on GaN and silicon carbide", "design": {"channel": "GaN", "host": "Ta", "guest": "Sc", "share": 0.4, "nitrogen": 0}, "what": "one cell of amorphous Ta₀.₆Sc₀.₄O₂.₁", "formula": "Sc13Ta19O67", "method": "Quenched from the melt with the learned potential PET-MAD, which also gave the vibrations, and relaxed with its cell in r²SCAN (our DFT code). The gap with vibrations is from one snapshot, so its difference from the gap at rest is noisy. A gap is at Γ. It passes over one filled level for every 20 anions, and up to as many empty ones that are spread over fewer than ten atoms. The optical permittivity is from r²SCAN in VASP.", "check_against_measurements": {"summary": "Barriers for holes were compared with 18 photoemission values from three groups, mostly of simple oxides on GaN. A change of insulator within one group's values was 0.63 eV off, against 1.03 eV for predicting no change, but among the metal oxides alone it was hardly better than predicting no change. Barriers for electrons failed the same check (1.6 eV off, no better than no change), and oxynitrides, the interface's own dipole and the other properties are unchecked.", "properties": {"barrier for holes": {"bar": "missed, with an error in a change of 0.63 eV, where 0.5 was allowed and predicting no change gives 1.03", "least_change_taken_as_resolved": "0.65 eV"}}, "failed": {"barrier for electrons": "an error in a change of 1.63 eV, against a bar of 0.50 and 1.60 for predicting no change"}}, "known_limit": "Against 12 measured cases on GaN and SiC, ten of this method's conduction edges were within about 0.8 eV, as often high as low. MgO's was about 3 eV too low, and that of an oxide of Al and Ti 1.5 eV too high. So a change in the barrier for electrons between insulators was no better than predicting none.", "caveats": ["By our own rule, a cell is partly crystallised if its cations' strongest Bragg peak is over half a perfect crystal's. Glassy ones have 0.15 to 0.4 of it, and some lie between.", "The hybrid's gaps of these glasses can miss those of real films by about 2 eV either way. Silica's is 9.9 eV against a measured 8.9 (Afanas'ev and Stesmans, 2000), and MgO's barriers on GaN are 2.3 eV for holes and 0.1 for electrons, against a measured 1.2 and 2.8 (Supardan and colleagues, 2019)."], "quench_ps": 13.8, "partly_crystallised": false, "density_g_cm3": 5.63, "optical_permittivity_zz": 3.694, "gap_ev": {"r2scan": 4.387, "hse06": 5.495, "dielectric_dependent_pbe0": 6.464, "dielectric_dependent_pbe0_with_vibrations": 6.115}, "cations": {"Sc": {"anions_around": 6.0, "median_bond_angstrom": 2.119}, "Ta": {"anions_around": 5.632, "median_bond_angstrom": 1.961}}, "largest_force_left_ev_angstrom": 0.059, "structure_from_learned_potential": {"lattice_angstrom": [[11.49, 0.0, 0.0], [0.0, 11.49, 0.0], [0.0, 0.0, 11.49]], "sites_fractional": [["Sc", 0.1294, 0.6142, 0.3958], ["Sc", 0.3322, 0.1246, 0.1917], ["Sc", 0.5119, 0.366, 0.1478], ["Ta", 0.8943, 0.0431, 0.9075], ["Ta", 0.3217, 0.8055, 0.2899], ["O", 0.343, 0.313, 0.1796], ["O", 0.4504, 0.5108, 0.0457], ["Sc", 0.9122, 0.3608, 0.3422], ["O", 0.4237, 0.1626, 0.5759], ["O", 0.2069, 0.1284, 0.7839], ["O", 0.1729, 0.0926, 0.1119], ["O", 0.8207, 0.8917, 0.9709], ["O", 0.171, 0.5211, 0.553], ["Sc", 0.564, 0.1573, 0.9579], ["O", 0.2744, 0.915, 0.9119], ["O", 0.9015, 0.8691, 0.3892], ["O", 0.0458, 0.3097, 0.201], ["O", 0.0951, 0.3528, 0.9662], ["Ta", 0.7622, 0.5873, 0.2368], ["O", 0.8602, 0.7178, 0.1552], ["O", 0.0765, 0.4288, 0.3829], ["O", 0.475, 0.3086, 0.9815], ["Sc", 0.5069, 0.668, 0.0908], ["O", 0.3594, 0.3933, 0.6016], ["Ta", 0.7687, 0.9918, 0.6068], ["O", 0.1961, 0.7793, 0.7431], ["Ta", 0.61, 0.4252, 0.4063], ["Ta", 0.2618, 0.7248, 0.8912], ["O", 0.7461, 0.925, 0.2186], ["O", 0.9306, 0.0955, 0.0764], ["O", 0.7703, 0.4699, 0.3891], ["O", 0.646, 0.2552, 0.1131], ["O", 0.5499, 0.3001, 0.3297], ["O", 0.1532, 0.4899, 0.1607], ["O", 0.0715, 0.3636, 0.7151], ["Ta", 0.0366, 0.7078, 0.1541], ["Ta", 0.0286, 0.9187, 0.474], ["O", 0.8753, 0.4717, 0.1973], ["O", 0.9914, 0.6412, 0.2993], ["O", 0.2926, 0.4728, 0.3654], ["Ta", 0.1253, 0.2629, 0.8291], ["O", 0.6818, 0.6491, 0.0969], ["O", 0.1783, 0.2345, 0.5362], ["O", 0.3058, 0.9005, 0.4291], ["Ta", 0.3977, 0.4318, 0.8995], ["Ta", 0.0099, 0.4329, 0.0778], ["Ta", 0.7423, 0.8248, 0.0908], ["O", 0.9393, 0.3141, 0.5095], ["Ta", 0.7233, 0.8733, 0.3796], ["O", 0.8084, 0.014, 0.7681], ["O", 0.2826, 0.3309, 0.8465], ["Sc", 0.4695, 0.0391, 0.7181], ["O", 0.4095, 0.7441, 0.9607], ["O", 0.4969, 0.4346, 0.7728], ["O", 0.9809, 0.1744, 0.8512], ["O", 0.0962, 0.0224, 0.3682], ["O", 0.6083, 0.04, 0.6175], ["Ta", 0.2115, 0.3715, 0.264], ["Ta", 0.272, 0.805, 0.5777], ["O", 0.8562, 0.2135, 0.2592], ["O", 0.4466, 0.7188, 0.2436], ["O", 0.4562, 0.086, 0.0783], ["O", 0.5022, 0.532, 0.4651], ["O", 0.2999, 0.6891, 0.4376], ["O", 0.5812, 0.8401, 0.0641], ["Sc", 0.1504, 0.9353, 0.0435], ["Ta", 0.4872, 0.3008, 0.6542], ["Ta", 0.343, 0.54, 0.5276], ["O", 0.5201, 0.0007, 0.8756], ["O", 0.398, 0.0955, 0.351], ["O", 0.9373, 0.0052, 0.579], ["O", 0.1991, 0.2075, 0.3136], ["O", 0.9955, 0.5891, 0.034], ["O", 0.1589, 0.7417, 0.0146], ["O", 0.286, 0.5652, 0.8772], ["O", 0.1042, 0.7678, 0.5012], ["O", 0.8719, 0.3397, 0.025], ["O", 0.7457, 0.1221, 0.9658], ["Ta", 0.0878, 0.3619, 0.5485], ["Sc", 0.5483, 0.0799, 0.4421], ["Sc", 0.1686, 0.963, 0.7723], ["O", 0.6125, 0.3342, 0.5552], ["O", 0.7445, 0.843, 0.5581], ["O", 0.3119, 0.9127, 0.1652], ["O", 0.3742, 0.9052, 0.6561], ["O", 0.719, 0.7083, 0.3423], ["O", 0.6124, 0.4997, 0.2397], ["O", 0.5244, 0.2041, 0.7803], ["Sc", 0.4363, 0.9267, 0.0032], ["Sc", 0.0465, 0.1293, 0.2219], ["O", 0.188, 0.7185, 0.2489], ["Sc", 0.2556, 0.0956, 0.4553], ["O", 0.1659, 0.9582, 0.5915], ["Ta", 0.8045, 0.2157, 0.1004], ["O", 0.0308, 0.869, 0.1512], ["O", 0.5659, 0.9141, 0.3892], ["O", 0.0403, 0.9556, 0.8964], ["O", 0.3557, 0.6613, 0.6375], ["O", 0.7386, 0.0431, 0.4443]]}, "structure_after_r2scan": {"lattice_angstrom": [[11.541, -0.112, -0.337], [-0.112, 11.303, 0.118], [-0.337, 0.118, 11.53]], "sites_fractional": [["Sc", 0.1294, 0.6083, 0.3909], ["Sc", 0.3256, 0.1302, 0.1793], ["Sc", 0.5184, 0.3626, 0.1522], ["Ta", 0.8871, 0.0422, 0.9145], ["Ta", 0.3202, 0.8078, 0.2895], ["O", 0.3439, 0.3233, 0.1759], ["O", 0.4452, 0.5103, 0.0517], ["Sc", 0.9046, 0.363, 0.3531], ["O", 0.4287, 0.1526, 0.5715], ["O", 0.1813, 0.1264, 0.7885], ["O", 0.1661, 0.0891, 0.1062], ["O", 0.8046, 0.89, 0.9673], ["O", 0.1742, 0.5158, 0.5443], ["Sc", 0.5606, 0.1537, 0.9561], ["O", 0.2597, 0.912, 0.9054], ["O", 0.9106, 0.8619, 0.3957], ["O", 0.0652, 0.3062, 0.1554], ["O", 0.0589, 0.4026, 0.9295], ["Ta", 0.7682, 0.593, 0.2447], ["O", 0.8559, 0.7222, 0.1617], ["O", 0.0769, 0.4064, 0.371], ["O", 0.4995, 0.318, 0.9824], ["Sc", 0.5016, 0.67, 0.1049], ["O", 0.3537, 0.3755, 0.5733], ["Ta", 0.79, 0.9967, 0.6025], ["O", 0.2043, 0.7801, 0.7331], ["Ta", 0.615, 0.4323, 0.4167], ["Ta", 0.2527, 0.7222, 0.891], ["O", 0.7592, 0.9355, 0.2142], ["O", 0.9229, 0.0879, 0.0841], ["O", 0.7732, 0.4797, 0.4036], ["O", 0.6468, 0.2375, 0.139], ["O", 0.566, 0.2895, 0.3513], ["O", 0.1263, 0.5126, 0.1615], ["O", 0.1025, 0.3544, 0.7112], ["Ta", 0.031, 0.6972, 0.1523], ["Ta", 0.0402, 0.9115, 0.4806], ["O", 0.8614, 0.4652, 0.2025], ["O", 0.9818, 0.6338, 0.3028], ["O", 0.2837, 0.4838, 0.3549], ["Ta", 0.1171, 0.2633, 0.8441], ["O", 0.6755, 0.6501, 0.1045], ["O", 0.1706, 0.2138, 0.5307], ["O", 0.3141, 0.9035, 0.4245], ["Ta", 0.3851, 0.4264, 0.9131], ["Ta", 0.9905, 0.437, 0.0612], ["Ta", 0.7355, 0.8283, 0.0935], ["O", 0.9425, 0.3228, 0.521], ["Ta", 0.7364, 0.8848, 0.377], ["O", 0.8107, 0.0343, 0.7666], ["O", 0.267, 0.3123, 0.9196], ["Sc", 0.504, 0.0285, 0.7056], ["O", 0.3986, 0.7419, 0.9692], ["O", 0.456, 0.4204, 0.7711], ["O", 0.9741, 0.1843, 0.874], ["O", 0.0979, 0.0221, 0.3716], ["O", 0.6337, 0.0575, 0.6003], ["Ta", 0.2062, 0.3772, 0.2485], ["Ta", 0.2903, 0.8038, 0.5797], ["O", 0.8824, 0.2143, 0.2618], ["O", 0.4439, 0.7202, 0.2534], ["O", 0.4418, 0.0915, 0.066], ["O", 0.5047, 0.5363, 0.466], ["O", 0.3072, 0.6911, 0.4404], ["O", 0.5728, 0.8444, 0.0753], ["Sc", 0.1456, 0.9297, 0.0368], ["Ta", 0.4829, 0.2991, 0.6533], ["Ta", 0.3478, 0.5383, 0.5224], ["O", 0.5176, 0.9939, 0.8744], ["O", 0.3962, 0.1029, 0.341], ["O", 0.97, 0.963, 0.6182], ["O", 0.2012, 0.2136, 0.3052], ["O", 0.9621, 0.5987, 0.0289], ["O", 0.1502, 0.7305, 0.0083], ["O", 0.2798, 0.5597, 0.8744], ["O", 0.116, 0.7646, 0.4967], ["O", 0.8511, 0.3378, 0.0261], ["O", 0.7373, 0.1218, 0.9703], ["Ta", 0.0994, 0.3527, 0.5444], ["Sc", 0.5448, 0.1124, 0.4299], ["Sc", 0.1392, 0.9612, 0.7572], ["O", 0.6116, 0.3471, 0.5726], ["O", 0.7443, 0.8496, 0.5544], ["O", 0.3085, 0.9113, 0.1587], ["O", 0.4158, 0.8859, 0.6424], ["O", 0.7174, 0.719, 0.3418], ["O", 0.6097, 0.4986, 0.2505], ["O", 0.5266, 0.1987, 0.779], ["Sc", 0.4256, 0.9273, 0.9981], ["Sc", 0.0492, 0.1299, 0.22], ["O", 0.1827, 0.7195, 0.2528], ["Sc", 0.2615, 0.0921, 0.451], ["O", 0.1956, 0.9602, 0.5881], ["Ta", 0.8003, 0.2079, 0.1086], ["O", 0.0311, 0.8604, 0.1421], ["O", 0.5917, 0.953, 0.376], ["O", 0.0245, 0.9529, 0.8939], ["O", 0.3598, 0.6472, 0.6418], ["O", 0.7974, 0.0502, 0.4493]]}, "run_times": ["r²SCAN and HSE06 on the channel's crystal in our DFT code (4 atoms): 11 s on 16 vCPUs (Intel Xeon).", "melt, quench and vibrations of the glass with PET-MAD, 6 runs (99 atoms): 2,067 to 2,148 s each on 4 vCPUs (AMD EPYC).", "r²SCAN relaxation of the glass in our DFT code, 6 runs (99 atoms): 135 to 538 s each on 16 vCPUs (AMD EPYC, Intel Xeon).", "levels of the glass in our DFT code, once with HSE06 and twice with dielectric-dependent PBE0, 6 runs (99 atoms): 218 to 419 s each on 16 vCPUs (AMD EPYC).", "melt and quench of the insulator on the channel with PET-MAD, 10 runs (282 atoms): 587 to 1,859 s each on 16 vCPUs (AMD EPYC, Intel Xeon).", "r²SCAN relaxation of the stack in our DFT code, 10 runs (372 atoms): 340 to 882 s each on 16 vCPUs (AMD EPYC, Intel Xeon)."]}